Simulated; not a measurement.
{"formula": "NaLa2RuO6", "space_group": "P2_1/c", "property": "band gap", "method": {"name": "HSE06, without phonons or spin–orbit coupling", "program": "dft", "known_error": "In our one test on a magnet of a 4d or 5d metal HSE06's gap was about 2 eV wider than the measured one, and in 44 magnetic insulators of 3d metals it missed by 0.7 eV on average."}, "notes": ["Excitations within a partly filled d shell can absorb light far below this gap.", "Coordinates of k are in the reciprocal axes of the conventional cell.", "The remaining notes are on the crystal's structure and ground state.", "r²SCAN can choose the wrong magnetic order, or give one to a crystal that really has none."], "caution": "The crystal's structure or ground state is in some doubt; see the notes after the results.", "structure": {"cell": {"a": 5.604, "b": 5.929, "c": 9.745, "beta": 124.61}, "sites": [["Na", "2a", 0, 0, 0], ["La", "4e", 0.2317, 0.0641, 0.7476], ["Ru", "2d", 0.5, 0, 0.5], ["O", "4e", 0.1657, 0.1759, 0.4518], ["O", "4e", 0.2692, 0.7221, 0.4393], ["O", "4e", 0.3748, 0.041, 0.2693]], "relaxed_in": "r²SCAN", "starting_structure": "a measured one from the Crystallography Open Database"}, "values": {"band_gap_eV": 2.73, "gap_type": "indirect", "valence_top_at": "zone-boundary point k = (0.5, 0.5, 0)", "conduction_bottom_at": "zone-boundary point k = (0, 0, 0.5)", "least_direct_gap_eV": 2.82, "least_direct_gap_at": "zone-boundary point k = (0.5, 0.5, 0)"}, "ground_state": {"method": "r²SCAN", "program": "dft", "energy_above_hull_meV_per_atom": 0, "band_gap_eV": 1.44, "magnetic_order": "antiferromagnetic"}, "notes_on_the_results": {"notes": ["The remaining notes are on the crystal's structure and ground state.", "The ground state leaves out spin–orbit coupling, which is strong on Ru, and can change or remove the moments, and with them the order and any gap."]}, "run_times": {"this_property": ["HSE06 single point with band energies (20 atoms, 36 k-points, bands at 6 k-points, spin-polarised): 43 s on 16 vCPUs (AMD EPYC 9R45)."]}}